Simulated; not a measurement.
{"formula": "BaMnO3", "space_group": "P6_3/mmc", "property": "the optical frequencies, with the atoms that move in each", "method": {"name": "lattice dynamics at Γ, starting from the crystal as relaxed in optB86b-vdW", "program": "VASP 6.6.1", "run_in": "optB86b-vdW", "as_run": ["VASP calculated the vibrations at Γ from displacements in optB86b-vdW, for the relaxed crystal, in its magnetic order and averaged over that order's domains."], "in_general": "The harmonic frequencies at the zone centre of the primitive cell are calculated in the ground state's own method and magnetic order, for a metal or an insulator. They leave out the longitudinal shift, anharmonicity and the rest of the zone, so they can't show that a crystal is stable. Against 15 or more crystals' measurements, r²SCAN's and HSE06's highest frequency was typically 2 or 3% off, more if soft. Our DFT code gives the force constants, or VASP the forces on displaced atoms, from which our own scripts take them. The scripts impose the crystal's symmetry and the acoustic sum rule, and find the modes."}, "notes": ["VASP calculated the vibrations at Γ from displacements in optB86b-vdW, for the relaxed crystal, in its magnetic order and averaged over that order's domains."], "values": {"lowest_optical_vibration_at_Γ_in_cm⁻¹": 48, "highest_vibration_at_Γ_without_the_longitudinal_shift_in_cm⁻¹": 654}, "structure": {"cell": {"a": 5.68, "c": 4.768}, "sites": [["Ba", "2c", "1/3", "2/3", 0.25], ["Mn", "2a", 0, 0, 0], ["O", "6h", 0.8495, 0.699, 0.25]], "relaxed_in": "optB86b-vdW", "starting_structure": "a calculated one from the Materials Project"}, "notes_on_the_results": {"notes": ["Optical vibrations at Γ in cm⁻¹, each with the element that has the largest share of its kinetic energy: 48 (43% Ba), 75 (100% Ba), 116 (×2, 100% Ba), 139 (×2, 43% Ba), 149 (100% O), 236 (×2, 98% Mn), 262 (100% O), 335 (×2, 100% O), 336 (73% Mn), 370 (53% O), 380 (×2, 90% O), 395 (×2, 98% O), 410 (×2, 100% O), 521 (×2, 100% O), 541 (100% O), 595 (×2, 61% O), 632 (73% O), 654 (100% O). In a polar crystal these are the transverse frequencies.", "Each element's frequency in cm⁻¹, if one of its atoms moved in every primitive cell, all in step, with the other atoms held, as a root mean square over sites and directions: Ba 92, Mn 338 and O 430. The root mean square of all the frequencies at Γ, with the three acoustic ones as zero, is 368 cm⁻¹."]}, "run_times": {"this_calculation": ["VASP, optB86b-vdW forces in one displaced cell for Γ phonons, 18 runs (20 atoms, 60 k-points, spin-polarised): 6.5 to 21 min each on 16 vCPUs, summing to 2.9 h."]}}